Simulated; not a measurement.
{"formula": "TlCoCl3", "space_group": "P6_3/mmc", "property": "band gap", "method": {"name": "HSE06, without phonons or spin–orbit coupling, but for the values that name the coupling", "program": "dft", "known_error": "In our tests on 44 magnetic insulators of 3d metals, HSE06 missed the measured gap, mostly an edge of absorption, by 0.7 eV on average, and was usually too wide."}, "notes": ["Whether the gap is direct is judged in the zone of the magnetic cell, which is twice as large as the crystal's primitive cell and folds its bands.", "Excitations within a partly filled d shell can absorb light far below this gap.", "That is with the moments along c, and is only an estimate, since a magnet's band edges may be other states in the two methods.", "The remaining notes are on the crystal's structure and ground state.", "A real form can lie above another if it is made at high pressure or temperature. DFT can also misrank two forms, as r²SCAN puts rutile above anatase, and hcp Co above bcc.", "r²SCAN+U can choose the wrong magnetic order, or give one to a crystal that really has none."], "structure": {"cell": {"a": 6.941, "c": 5.931}, "sites": [["Tl", "2c", "1/3", "2/3", 0.25], ["Co", "2a", 0, 0, 0], ["Cl", "6h", 0.8379, 0.6758, 0.25]], "relaxed_in": "r²SCAN+U (U = 2.3 eV on Co)", "starting_structure": "a calculated one from the Materials Project"}, "values": {"band_gap_eV": 4.22, "gap_type": "indirect, but nearly direct", "least_direct_gap_eV": 4.24, "band_gap_with_spin_orbit_eV": 4.21, "sizes_of_the_largest_moments_within_atomic_spheres_μB": {"Co": 2.67}}, "ground_state": {"method": "r²SCAN+U", "program": "dft", "energy_above_hull_meV_per_atom": 14, "band_gap_eV": 2.98, "band_gap_with_spin_orbit_eV": 2.96, "magnetic_order": "antiferromagnetic"}, "notes_on_the_results": {"notes": ["The gap with spin–orbit coupling is HSE06's, less the 0.01 eV that the coupling takes from the gap in r²SCAN+U on this structure.", "The remaining notes are on the crystal's structure and ground state.", "The crystal lies 14 meV per atom above another structure of this formula, one from the Materials Project in space group Pbca."]}, "run_times": {"this_property": ["HSE06 single point with band energies (20 atoms, 18 k-points, bands at 8 k-points, spin-polarised): 89 s on 16 vCPUs (AMD EPYC)."]}}